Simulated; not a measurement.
{"formula": "YAlF6", "space_group": "Fm-3m", "property": "Bader charges", "method": {"name": "r²SCAN, with Bader's analysis of the density", "program": "our DFT code", "known_error": "In our tests on over 100 crystals, our DFT code's and VASP's mean charges of an element differed by 0.01 e in the median, and by about 0.3 e at most, in perchlorates, where our DFT code's match a calculation with all the electrons."}, "notes": ["A Bader charge is not an oxidation state: in a salt it's usually smaller, and in an alloy it also counts how the atoms share the space.", "Our own script averages the atoms' charges, and gives any maximum of the density on a bond between two like atoms of a non-metal or metalloid to those atoms.", "The remaining notes are on the crystal's structure and ground state.", "The gap of a halide in r²SCAN is typically 25 to 35% too narrow, by our tests."], "values": {"mean_charges_e": {"Y": 2.45, "Al": 2.65, "F": -0.85}, "mean_basin_volumes_Å3": {"Y": 12.5, "Al": 3.0, "F": 16.3}}, "structure": {"cell": {"a": 7.949}, "sites": [["Y", "4a", 0, 0, 0], ["Al", "4b", 0.5, 0.5, 0.5], ["F", "24e", 0.273, 0, 0]], "relaxed_in": "r²SCAN", "starting_structure": "a calculated one from the Alexandria database"}, "ground_state": {"method": "r²SCAN", "program": "our DFT code", "energy_above_hull_meV_per_atom": 43, "magnetic_order": "none"}, "notes_on_the_results": {"notes": ["The basins leave out 10% of the cell, where the density is under 0.001 electrons per bohr³."]}, "run_times": {"this_property": ["Our DFT code, r²SCAN single point with Bader charges (8 atoms, 7×7×7 k-mesh): 6 s on 4 vCPUs (AMD EPYC)."]}}